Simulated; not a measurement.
{"formula": "RhPd2In3", "space_group": "P4/mmm", "property": "magnetic ground state among collinear orders", "method": {"name": "r²SCAN", "program": "dft", "known_error": "On metals with no moment on V to Ni or in an f shell in our tests, it told rightly whether a magnet has a net moment or is an antiferromagnet in 4 of 7, gave moments to 7 of 18 that have no magnetic order, and made weak magnets' moments several times too large. Its competing phases and elements may have used any of our builds. Put on one zero, their energies agreed within 0.13 meV per atom in nine of ten, but about one magnetic run in fifty ended in another state."}, "notes": ["The moments are spins alone, and a site's is that within a sphere whose radius is about 0.4 of its atom's shortest bond.", "The polarisation is averaged over about 0.1 eV.", "This is the lowest state found from seven collinear starts. The list's distances and energies, per Rh, are from rougher runs with fewer k-points, on the structure relaxed from parallel spins."], "caution": "Some of these results are doubtful; see the notes after them.", "structure": {"cell": {"a": 3.201, "c": 10.024}, "sites": [["Rh", "1a", 0, 0, 0], ["Pd", "2g", 0, 0, 0.3291], ["In", "1d", 0.5, 0.5, 0.5], ["In", "2h", 0.5, 0.5, 0.162]], "relaxed_in": "r²SCAN", "starting_structure": "a calculated one from the Alexandria database"}, "values": {"magnetic_order": "ferromagnetic", "kind_of_order_is_decided_in_this_method": false, "net_moment_μB_per_formula_unit": 0.13, "magnetisation_T": 0.015, "site_moments_μB": {"Rh": 0.13}, "spin_polarisation_at_fermi_level_percent": 9, "list_of_orders": [{"order": "parallel spins", "energy_meV_per_magnetic_atom": 0}, {"order": "spins opposed in all of the Rh–Rh pairs at 10.02 Å", "energy_meV_per_magnetic_atom": 0.4}, {"order": "no moments", "energy_meV_per_magnetic_atom": 3.6}]}, "ground_state": {"method": "r²SCAN", "program": "dft", "energy_above_hull_meV_per_atom": 14}, "notes_on_the_results": {"notes": ["By their coarse meshes of k-points, the list's energies can be several meV off.", "In a separate calculation of its elastic constants at 0 K, a strain lowered the structure's energy, so it came out mechanically unstable. These values are for it undistorted.", "The magnetic order is undecided, since the lowest states are too close to rank with confidence. The values are for one of them. DFT often gives a metal weak moments that the real one lacks, so this one's may not be real."]}}